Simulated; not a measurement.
{"formula": "SnO2", "space_group": "P4_2/mnm", "property": "point defect", "of": {"defect": "C on O's site"}, "method": {"name": "HSE06 supercell at one k-point, with the atoms relaxed from where r²SCAN left them after a search in PBEsol, and corrected for its size, with r²SCAN's changes of energy in a larger supercell of 144 atoms", "program": "VASP 6.6.1, with our DFT code for the band gap and the permittivities, and pydefect 0.10.1 for the correction", "known_error": "Only two deep acceptors' levels were checked, which were 0.06 and 0.13 eV deeper than measured; those tests had no larger supercell and no relaxation in the hybrid."}, "notes": ["Charges from +4 to −2 were calculated, in a supercell of 72 atoms whose images lie 9.5 Å apart. There, at one mean-value k-point, away from Γ, VASP relaxed 30 defect structures with PBEsol, and then, with r²SCAN, the best at each charge that the defect held. A relaxation stops, often at its first step in the second functional, once it is predicted to gain under 4 meV more in the first or 8 meV in the second, and that gain is counted. One that runs out of steps may have up to 50 meV left. The size correction (after Kumagai and Oba) uses a static permittivity of 9.6 to 11.9 by axis.", "The remaining notes are on the crystal's structure and ground state.", "The gap of an oxide of Zn, Cd, In or tetravalent Sn in r²SCAN is often half the real one."], "caution": "Some of these results are doubtful; see the notes after them.", "values": {"host_band_gap_eV": 2.84, "stable_charges": null, "transition_levels": [{"charges": "+4/-1", "above_valence_band_eV": null, "below_conduction_band_eV": null}]}, "structure": {"cell": {"a": 4.76, "c": 3.201}, "sites": [["Sn", "2a", 0, 0, 0], ["O", "4f", 0.3059, 0.3059, 0]], "relaxed_in": "r²SCAN", "starting_structure": "a measured one from the Crystallography Open Database"}, "ground_state": {"method": "r²SCAN", "program": "our DFT code", "energy_above_hull_meV_per_atom": 0, "magnetic_order": "none"}, "notes_on_the_results": {"notes": ["VASP then relaxed the perfect cell and eight of the defect's structures in HSE06, on the same lattice. The perfect cell's atoms hardly moved. The valence-band top is the perfect cell's highest level, moved by r²SCAN's step from its k-point to the true top, and the gap of 2.8 eV is HSE06's by our DFT code. These values leave out spin–orbit coupling, which hardly changes the ground state's gap.", "With r²SCAN, VASP also relaxed the states that are stable or nearly so in a larger supercell, of 144 atoms whose images lie 13.5 Å apart, and corrected them likewise. That changed their energies by +0.28 eV at +4, +0.20 eV at +3, −0.10 eV at +2, −0.07 eV at +1, −0.01 eV at 0 and +0.01 eV at −1. HSE06 wasn't run in that cell, and its energies at those charges are given the same changes.", "As the Fermi level rises through the gap, the defect's charge seems to go from +4 to −1. (+4/−1) isn't settled: at a charge of +3, the study in r²SCAN, with self-interaction taken out, traps its electron, and the hybrid binds it less than that study does, and by under 0.6 eV if at all, starting from a structure from that study. Whatever that state's energy, the charges +4 and +2 cross 2.16 eV above the valence-band top and 0.68 eV below the conduction-band bottom. The charge of −1 may not be stable at all, since the state at a charge of +3 may lie lower.", "Counting from the valence-band top, the study from r²SCAN's energies, in the same gap, has (+4/0) at 1.95 eV; (0/−1) at 2.08 eV.", "At a charge of −1, with one unpaired electron and 79% of the atoms' spin on one C, it has 3 Sn at 2.07 Å, where O had 3 Sn at 2.06 Å. At a charge of +4, it has 4 O at 1.38 to 1.42 Å, where O had 3 Sn at 2.06 Å, and lies 3.0 Å off the site, and one Sn atom has moved 0.8 Å away from the defect's site.", "At a charge of +2 it can rearrange, but the best such structure that was found misses being stable by 0.14 eV where it comes nearest: it has 1 O at 1.30 Å and 2 Sn at 2.09 to 2.26 Å, where O had 3 Sn at 2.06 Å, and lies 1.3 Å off the site.", "The defect's own relaxation in HSE06 gained 0.07 eV at +4, 0.02 eV at +2, 0.02 eV at +1, 0.01 eV at 0, 0.01 eV at −1 and 0.02 eV at −2.", "The following capture's numbers are only for information, and aren't settled, since one of its two states isn't counted as stable. At a charge of −1 the defect can capture a hole from the valence-band top, which frees 2.09 eV. The atoms then move, by 2.0 amu^½ Å in mass-weighted distance, and give 0.83 eV to phonons, so the emission peaks at 1.26 eV. Of that relaxation, 0.31 eV is the correction for the cell's size, mostly for the ions' polarisation beyond it. The motion and its forces are only those within the cell. By the forces that set off that motion, the phonons' mean energy is 60 meV, and so the Huang–Rhys factor is 14. That makes the band 0.53 eV wide at half its height in the cold, and 0.58 eV at 300 K. The two states' parabolas cross 0.48 eV up, which is the classical barrier to capture without light. Any error in HSE06's gap passes into these energies. This capture is at the level (0/−1), 2.09 eV above the valence-band top and 0.75 eV below the conduction-band bottom. That isn't among the levels above, since the state at a charge of 0 misses being stable by 0.00 eV where it comes nearest. In that state, it has 3 Sn at 2.15 Å, where O had 3 Sn at 2.06 Å.", "These further numbers aren't settled. A state at a charge of +3 isn't counted, since a carrier is bound less than in r²SCAN with its self-interaction taken out. If it is counted, then by HSE06's own states, at +4, +3, +2, +1, 0, −1 and −2, (+4/−1) lies 0.75 eV below the conduction-band bottom, and the metastable (+4/+3) lies 0.41 eV below the conduction-band bottom.", "No charge more positive than +4 was calculated, though it may reach one, so a level may be missing. At a charge of +4 it has moved so far that it is really an interstitial beside a vacancy. Only the nearest neighbours are listed, so longer bonds may be left out.", "HSE06 often makes so wide a gap too narrow, by a few tenths of an eV or, in the widest, by over 2 eV, so levels may lie further from one edge or both than is given, and one just inside the true gap may be missed."]}, "run_times": {"this_property": ["Our DFT code, r²SCAN single point (6 atoms, 175 k-points): 2 s on 4 vCPUs (AMD EPYC).", "Our DFT code, HSE06 single point (6 atoms, 175 k-points): 9 s on 16 vCPUs (AMD EPYC).", "Our DFT code, r²SCAN single point with band energies (6 atoms, 250 k-points, bands at 4 k-points): 5 s on 4 vCPUs (AMD EPYC).", "Our DFT code, r²SCAN DFPT Γ-point phonons, permittivity and Born charges with their ground state (6 atoms, 192 k-points, further k-points of its own for the field's response): 4 s on one H100 GPU.", "pydefect, finite-size charge corrections, 49 runs: 2 to 5 s each on 4 vCPUs, summing to 1.9 min.", "Its runs, timed or not, include those on the perfect crystal, and the semilocal search for the defect's structures."]}}